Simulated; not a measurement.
{"series": "Core levels of the products of the adsorption of SiHCl3 on hydroxylated crystalline oxides", "what_changes": "the oxide", "about": "These values are gathered from the members' own records, and the series may have further members that aren't given here. A pair of members is compared in the methods that have both. The methods disagree on it if two put it in opposite orders, each by more than any stated margin, and it's otherwise too close to tell if one is within that margin. Signs are counted likewise. A percentage is null where the mean size is within the margin. Agreement between methods doesn't show that they're right.", "quantities": [{"quantity": "Si 2p3/2 binding energy from the clean face's vacuum level, in eV", "methods_and_checks": ["Plane-wave PAW DFT in VASP 6.6.1, as the difference of total energies with and without a core hole, corrected on a surface for the hole's periodic images. Each functional takes the same structure, which r²SCAN+rVV10 in our DFT code relaxed, mostly from a learned potential's proposal. Each element's binding energies are tied to one measured line, so the functionals' agreement on their size shows little, and it's their changes between members that test them. The runs have a frozen core, and on our test molecules r²SCAN's 2p shifts of Al, Si, P and S were on average 6 to 7% larger than all-electron PySCF's, by up to 0.6 eV, and some metals' were off by as large a share or more. A small shift whose initial- and final-state parts nearly cancel can be off by a larger one. A member with unlike atoms of an element gives the sort that its note names. Unless the quantity names an element, that atom can be of another element from one member to the next, as the one that binds comes first. Outside metals each face has its own zero, its vacuum level, so a change of binding energy between faces includes that of their potentials, and spectra wouldn't show it as it stands. Members can differ in their site and coverage, and their own records have the known errors."], "members": [{"member": "hydroxylated wurtzite ZnO(0001), with 5.6 bridging OH per nm²", "note": "2p3/2 of Si in Cl2HSi, bonded to H and 2 Cl, and to O of the surface; its own record has a doubt; its sort is unchecked against measurements", "r²SCAN": 105.78, "HSE06": 105.84, "PBEsol": 105.6}, {"member": "hydroxylated monoclinic ZrO₂(-111), with 4.5 bridging OH per nm²", "note": "2p3/2 of Si in Cl2HSi, bonded to H and 2 Cl, and to 2 O of the surface; its sort is unchecked against measurements", "r²SCAN": 107.05, "HSE06": 107.17, "PBEsol": 106.85}, {"member": "hydroxylated hexagonal La₂O₃(0001), with 10.0 OH per nm²", "note": "2p3/2 of Si in Cl2HSi, bonded to H and 2 Cl, and to O of the surface; its own record has a doubt; its sort is unchecked against measurements. Its energy was slow to settle, as La₂O₃'s is without a hole too.", "r²SCAN": 106.4, "HSE06": 106.48, "PBEsol": 106.22}], "agreement": {"margin": 0.1, "all methods": {"on_each_member's_sign": {"agree": 3, "disagree": 0}, "on_each_pair's_order": {"agree": 3, "disagree": 0}}, "HSE06 against r²SCAN": {"on_each_member's_sign": {"agree": 3, "disagree": 0}, "on_each_pair's_order": {"agree": 3, "disagree": 0}, "mean_difference": 0.0867, "mean_absolute_difference_as_percent_of_the_mean_size": 0.1, "mean_absolute_difference_in_changes_between_members_as_percent_of_their_mean_size": 4.7}, "PBEsol against r²SCAN": {"on_each_member's_sign": {"agree": 3, "disagree": 0}, "on_each_pair's_order": {"agree": 3, "disagree": 0}, "mean_difference": -0.187, "mean_absolute_difference_as_percent_of_the_mean_size": 0.2, "mean_absolute_difference_in_changes_between_members_as_percent_of_their_mean_size": 1.6}}}, {"quantity": "shift from free SiHCl3's Si bonded to H and 3 Cl, in eV", "methods_and_checks": ["Plane-wave PAW DFT in VASP 6.6.1, as the difference of total energies with and without a core hole, corrected on a surface for the hole's periodic images. Each functional takes the same structure, which r²SCAN+rVV10 in our DFT code relaxed, mostly from a learned potential's proposal. Each element's binding energies are tied to one measured line, so the functionals' agreement on their size shows little, and it's their changes between members that test them. The runs have a frozen core, and on our test molecules r²SCAN's 2p shifts of Al, Si, P and S were on average 6 to 7% larger than all-electron PySCF's, by up to 0.6 eV, and some metals' were off by as large a share or more. A small shift whose initial- and final-state parts nearly cancel can be off by a larger one. A member with unlike atoms of an element gives the sort that its note names. Unless the quantity names an element, that atom can be of another element from one member to the next, as the one that binds comes first. Outside metals each face has its own zero, its vacuum level, so a change of binding energy between faces includes that of their potentials, and spectra wouldn't show it as it stands. Members can differ in their site and coverage, and their own records have the known errors."], "members": [{"member": "hydroxylated wurtzite ZnO(0001), with 5.6 bridging OH per nm²", "note": "2p3/2 of Si in Cl2HSi, bonded to H and 2 Cl, and to O of the surface; counted from free SiHCl3's Si bonded to H and 3 Cl; its own record has a doubt; its sort is unchecked against measurements", "r²SCAN": -3.76, "HSE06": -3.76, "PBEsol": -3.78}, {"member": "hydroxylated monoclinic ZrO₂(-111), with 4.5 bridging OH per nm²", "note": "2p3/2 of Si in Cl2HSi, bonded to H and 2 Cl, and to 2 O of the surface; counted from free SiHCl3's Si bonded to H and 3 Cl; its sort is unchecked against measurements", "r²SCAN": -2.49, "HSE06": -2.44, "PBEsol": -2.53}, {"member": "hydroxylated hexagonal La₂O₃(0001), with 10.0 OH per nm²", "note": "2p3/2 of Si in Cl2HSi, bonded to H and 2 Cl, and to O of the surface; counted from free SiHCl3's Si bonded to H and 3 Cl; its own record has a doubt; its sort is unchecked against measurements. Its energy was slow to settle, as La₂O₃'s is without a hole too.", "r²SCAN": -3.15, "HSE06": -3.13, "PBEsol": -3.16}], "agreement": {"margin": 0.1, "all methods": {"on_each_member's_sign": {"agree": 3, "disagree": 0}, "on_each_pair's_order": {"agree": 3, "disagree": 0}}, "HSE06 against r²SCAN": {"on_each_member's_sign": {"agree": 3, "disagree": 0}, "on_each_pair's_order": {"agree": 3, "disagree": 0}, "mean_difference": 0.0233, "mean_absolute_difference_as_percent_of_the_mean_size": 0.7, "mean_absolute_difference_in_changes_between_members_as_percent_of_their_mean_size": 3.9}, "PBEsol against r²SCAN": {"on_each_member's_sign": {"agree": 3, "disagree": 0}, "on_each_pair's_order": {"agree": 3, "disagree": 0}, "mean_difference": -0.0233, "mean_absolute_difference_as_percent_of_the_mean_size": 0.7, "mean_absolute_difference_in_changes_between_members_as_percent_of_their_mean_size": 2.4}}}, {"quantity": "Cl 2p3/2 binding energy from the clean face's vacuum level, in eV", "methods_and_checks": ["Plane-wave PAW DFT in VASP 6.6.1, as the difference of total energies with and without a core hole, corrected on a surface for the hole's periodic images. Each functional takes the same structure, which r²SCAN+rVV10 in our DFT code relaxed, mostly from a learned potential's proposal. Each element's binding energies are tied to one measured line, so the functionals' agreement on their size shows little, and it's their changes between members that test them. The runs have a frozen core, and on our test molecules r²SCAN's 2p shifts of Al, Si, P and S were on average 6 to 7% larger than all-electron PySCF's, by up to 0.6 eV, and some metals' were off by as large a share or more. A small shift whose initial- and final-state parts nearly cancel can be off by a larger one. A member with unlike atoms of an element gives the sort that its note names. Unless the quantity names an element, that atom can be of another element from one member to the next, as the one that binds comes first. Outside metals each face has its own zero, its vacuum level, so a change of binding energy between faces includes that of their potentials, and spectra wouldn't show it as it stands. Members can differ in their site and coverage, and their own records have the known errors."], "members": [{"member": "hydroxylated wurtzite ZnO(0001), with 5.6 bridging OH per nm²", "note": "2p3/2 of Cl, bonded to Zn of the surface; its own record has a doubt; its sort is unchecked against measurements", "r²SCAN": 201.28, "HSE06": 201.21, "PBEsol": 201.32}, {"member": "hydroxylated monoclinic ZrO₂(-111), with 4.5 bridging OH per nm²", "note": "2p3/2 of Cl, bonded to Zr of the surface; its sort is unchecked against measurements", "r²SCAN": 203.09, "HSE06": 203.1, "PBEsol": 203.14}, {"member": "hydroxylated hexagonal La₂O₃(0001), with 10.0 OH per nm²", "note": "2p3/2 of Cl, bonded to 3 La of the surface; its own record has a doubt; its sort is unchecked against measurements. Its energy was slow to settle, as La₂O₃'s is without a hole too.", "r²SCAN": 201.67, "HSE06": 201.63, "PBEsol": 201.72}], "agreement": {"margin": 0.1, "all methods": {"on_each_member's_sign": {"agree": 3, "disagree": 0}, "on_each_pair's_order": {"agree": 3, "disagree": 0}}, "HSE06 against r²SCAN": {"on_each_member's_sign": {"agree": 3, "disagree": 0}, "on_each_pair's_order": {"agree": 3, "disagree": 0}, "mean_difference": -0.0333, "mean_absolute_difference_as_percent_of_the_mean_size": 0.0, "mean_absolute_difference_in_changes_between_members_as_percent_of_their_mean_size": 4.4}, "PBEsol against r²SCAN": {"on_each_member's_sign": {"agree": 3, "disagree": 0}, "on_each_pair's_order": {"agree": 3, "disagree": 0}, "mean_difference": 0.0467, "mean_absolute_difference_as_percent_of_the_mean_size": 0.0, "mean_absolute_difference_in_changes_between_members_as_percent_of_their_mean_size": 0.6}}}, {"quantity": "shift from free SiHCl3's Cl bonded to Si, in eV", "methods_and_checks": ["Plane-wave PAW DFT in VASP 6.6.1, as the difference of total energies with and without a core hole, corrected on a surface for the hole's periodic images. Each functional takes the same structure, which r²SCAN+rVV10 in our DFT code relaxed, mostly from a learned potential's proposal. Each element's binding energies are tied to one measured line, so the functionals' agreement on their size shows little, and it's their changes between members that test them. The runs have a frozen core, and on our test molecules r²SCAN's 2p shifts of Al, Si, P and S were on average 6 to 7% larger than all-electron PySCF's, by up to 0.6 eV, and some metals' were off by as large a share or more. A small shift whose initial- and final-state parts nearly cancel can be off by a larger one. A member with unlike atoms of an element gives the sort that its note names. Unless the quantity names an element, that atom can be of another element from one member to the next, as the one that binds comes first. Outside metals each face has its own zero, its vacuum level, so a change of binding energy between faces includes that of their potentials, and spectra wouldn't show it as it stands. Members can differ in their site and coverage, and their own records have the known errors."], "members": [{"member": "hydroxylated wurtzite ZnO(0001), with 5.6 bridging OH per nm²", "note": "2p3/2 of Cl, bonded to Zn of the surface; counted from free SiHCl3's Cl bonded to Si; its own record has a doubt; its sort is unchecked against measurements", "r²SCAN": -5.32, "HSE06": -5.38, "PBEsol": -5.27}, {"member": "hydroxylated monoclinic ZrO₂(-111), with 4.5 bridging OH per nm²", "note": "2p3/2 of Cl, bonded to Zr of the surface; counted from free SiHCl3's Cl bonded to Si; its sort is unchecked against measurements", "r²SCAN": -3.51, "HSE06": -3.5, "PBEsol": -3.45}, {"member": "hydroxylated hexagonal La₂O₃(0001), with 10.0 OH per nm²", "note": "2p3/2 of Cl, bonded to 3 La of the surface; counted from free SiHCl3's Cl bonded to Si; its own record has a doubt; its sort is unchecked against measurements. Its energy was slow to settle, as La₂O₃'s is without a hole too.", "r²SCAN": -4.93, "HSE06": -4.96, "PBEsol": -4.87}], "agreement": {"margin": 0.1, "all methods": {"on_each_member's_sign": {"agree": 3, "disagree": 0}, "on_each_pair's_order": {"agree": 3, "disagree": 0}}, "HSE06 against r²SCAN": {"on_each_member's_sign": {"agree": 3, "disagree": 0}, "on_each_pair's_order": {"agree": 3, "disagree": 0}, "mean_difference": -0.0267, "mean_absolute_difference_as_percent_of_the_mean_size": 0.7, "mean_absolute_difference_in_changes_between_members_as_percent_of_their_mean_size": 3.9}, "PBEsol against r²SCAN": {"on_each_member's_sign": {"agree": 3, "disagree": 0}, "on_each_pair's_order": {"agree": 3, "disagree": 0}, "mean_difference": 0.0567, "mean_absolute_difference_as_percent_of_the_mean_size": 1.2, "mean_absolute_difference_in_changes_between_members_as_percent_of_their_mean_size": 0.6}}}, {"quantity": "shift from the substrate's own line, of a surface atom that the species has changed, in eV", "methods_and_checks": ["Plane-wave PAW DFT in VASP 6.6.1, as the difference of total energies with and without a core hole, corrected on a surface for the hole's periodic images. Each functional takes the same structure, which r²SCAN+rVV10 in our DFT code relaxed, mostly from a learned potential's proposal. Each element's binding energies are tied to one measured line, so the functionals' agreement on their size shows little, and it's their changes between members that test them. The runs have a frozen core, and on our test molecules r²SCAN's 2p shifts of Al, Si, P and S were on average 6 to 7% larger than all-electron PySCF's, by up to 0.6 eV, and some metals' were off by as large a share or more. A small shift whose initial- and final-state parts nearly cancel can be off by a larger one. A member with unlike atoms of an element gives the sort that its note names. Unless the quantity names an element, that atom can be of another element from one member to the next, as the one that binds comes first. Outside metals each face has its own zero, its vacuum level, so a change of binding energy between faces includes that of their potentials, and spectra wouldn't show it as it stands. Members can differ in their site and coverage, and their own records have the known errors."], "members": [{"member": "hydroxylated wurtzite ZnO(0001), with 5.6 bridging OH per nm²", "note": "2p3/2 of surface Zn bonded to 3 O, and to Cl of the species; its own record has a doubt; its sort is unchecked against measurements. Its polar slab has a field that, by a PBEsol test of one ending, lowers the top's lines against the substrate's own by roughly 0.2 eV, which can be most of a shift.", "r²SCAN": 0.05, "HSE06": 0.08, "PBEsol": 0.02}, {"member": "hydroxylated monoclinic ZrO₂(-111), with 4.5 bridging OH per nm²", "note": "3d5/2 of surface Zr bonded to 6 O, and to Cl of the species; its sort is unchecked against measurements", "r²SCAN": 0.16, "HSE06": 0.17, "PBEsol": 0.15}, {"member": "hydroxylated hexagonal La₂O₃(0001), with 10.0 OH per nm²", "note": "1s of surface O bonded to 2 La, and to Si of the species; its own record has a doubt; its sort is unchecked against measurements. Its energy was slow to settle, as La₂O₃'s is without a hole too.", "r²SCAN": 2.43, "HSE06": 2.46, "PBEsol": 2.23}], "agreement": {"margin": 0.1, "all methods": {"on_each_member's_sign": {"agree": 2, "disagree": 0, "too_close_to_tell": 1}, "on_each_pair's_order": {"agree": 2, "disagree": 0, "too_close_to_tell": 1}}, "HSE06 against r²SCAN": {"on_each_member's_sign": {"agree": 2, "disagree": 0, "too_close_to_tell": 1}, "on_each_pair's_order": {"agree": 2, "disagree": 0, "too_close_to_tell": 1}, "mean_difference": 0.0233, "mean_absolute_difference_as_percent_of_the_mean_size": 2.7, "mean_absolute_difference_in_changes_between_members_as_percent_of_their_mean_size": 0.8}, "PBEsol against r²SCAN": {"on_each_member's_sign": {"agree": 2, "disagree": 0, "too_close_to_tell": 1}, "on_each_pair's_order": {"agree": 3, "disagree": 0}, "mean_difference": -0.08, "mean_absolute_difference_as_percent_of_the_mean_size": 9.1, "mean_absolute_difference_in_changes_between_members_as_percent_of_their_mean_size": 8.0}}}]}